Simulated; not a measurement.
{"formula": "Y4Sc3", "space_group": "C2/m", "property": "altermagnetism and spin splitting", "method": {"name": "r²SCAN", "program": "dft", "known_error": "Its classing of a given order agreed with a second analysis for all 137 antiferromagnets in our tests, so it is as sure as the calculated order and structure."}, "notes": ["The remaining notes are on the crystal's structure and ground state.", "r²SCAN can give a metal moments that are too large, or that the real one lacks, and can choose the wrong order."], "values": {"is_altermagnet": false, "largest_spin_moment_within_a_sphere_μB": 0.69}, "structure": {"cell": {"a": 11.135, "b": 5.104, "c": 7.377, "beta": 94.93}, "sites": [["Y", "4i", 0.1452, 0, 0.4246], ["Y", "4i", 0.4317, 0, 0.2754], ["Sc", "2a", 0, 0, 0], ["Sc", "4i", 0.2814, 0, 0.8604]], "relaxed_in": "r²SCAN", "starting_structure": "a calculated one from the Alexandria database"}, "ground_state": {"method": "r²SCAN", "program": "dft", "energy_above_hull_meV_per_atom": 96, "magnetic_order": "antiferromagnetic"}, "notes_on_the_results": {"notes": ["In the calculated order, spins are opposed in all of the Sc1–Sc2 pairs at 3.38 Å and in all of the Sc2–Sc2 pairs at 3.39 Å. An element's sites are numbered as they come in the structure. The real crystal's pattern can be another.", "It isn't an altermagnet, since a translation takes one spin's atoms to the other's, which makes the two spins' bands the same at every k-point. None of the orders that were searched is one."]}}